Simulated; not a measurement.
{"formula": "LaPdSbO6", "space_group": "P312", "property": "point defect", "of": {"defect": "interstitial H"}, "method": {"name": "r²SCAN supercell at one k-point, searched from several starting structures in PBEsol, corrected for its size, and set against HSE06's band edges", "program": "VASP 6.6.1, with our DFT code for the band edges and the permittivity, and pydefect 0.10.1 for the correction"}, "notes": ["Charges from +1 to −1 were calculated, in a supercell of 72 atoms whose images lie 10.5 Å apart. There, at one mean-value k-point, away from Γ, VASP relaxed eleven defect structures with PBEsol, and then, with r²SCAN, the best at each charge that the defect held. A relaxation stops, often at its first step in the second functional, once it is predicted to gain under 4 meV more in the first or 8 meV in the second, and that gain is counted. One that runs out of steps may have up to 50 meV left. The size correction (after Kumagai and Oba) uses a static permittivity of 12.9 to 15.3 by axis.", "The remaining notes are on the crystal's structure and ground state.", "In our tests on compounds of Rh, Ir, Pd, Pt or Au with oxygen or a halogen, the gap in r²SCAN was typically 30 to 50% narrower than HSE06's, which may itself be too wide."], "caution": "Some of these results are doubtful; see the notes after them.", "values": {"host_band_gap_eV": 3.55, "stable_charges": [1, 0, -1], "transition_levels": [{"charges": "+1/0", "above_valence_band_eV": 2.35, "below_conduction_band_eV": 1.2}, {"charges": "0/-1", "above_valence_band_eV": 3.1, "below_conduction_band_eV": 0.45}], "formation_energy_with_fermi_level_at_valence_band_top_eV": {"+1": -1.42, "0": 0.94, "-1": 4.04}, "formation_energy_with_fermi_level_in_mid_gap_eV": 0.36, "growth_for_these_energies": {"chemical_potentials_from_elements_at_0_K_eV": {"H": -1.31}, "in_equilibrium_with": ["solid LaSbO₄ from the Materials Project", "solid H₂O from the Materials Project", "solid PdO from the Materials Project"]}, "unpaired_electrons": {"+1": 0, "0": 1, "-1": 0}, "capture_of_a_carrier": {"charge_before": 0, "captures": "hole", "zero_phonon_line_eV": 2.35, "relaxation_energy_eV": 1.11, "mean_phonon_energy_meV": 43, "huang_rhys_factor": 25.5, "classical_barrier_to_nonradiative_capture_eV": 0.35, "emission_peak_if_radiative_eV": 1.25, "emission_width_at_300_K_eV": 0.62}}, "structure": {"cell": {"a": 5.232, "c": 5.237}, "sites": [["La", "1a", 0, 0, 0], ["Pd", "1d", "1/3", "2/3", 0.5], ["Sb", "1f", "2/3", "1/3", 0.5], ["O", "6l", 0.3673, 0.0014, 0.7107]], "relaxed_in": "r²SCAN", "starting_structure": "a calculated one, made by putting other elements into a structure from the Materials Project or the Crystallography Open Database and relaxing it with the learned potential PET-OMat"}, "ground_state": {"method": "r²SCAN", "program": "our DFT code", "energy_above_hull_meV_per_atom": 0, "magnetic_order": "none"}, "notes_on_the_results": {"notes": ["Aligned by the mean electrostatic potential, HSE06's valence-band top lies 0.92 eV below r²SCAN's, and its conduction-band bottom 0.44 eV above r²SCAN's, whose gap is 2.19 eV with the supercell's settings. These values leave out spin–orbit coupling, which narrows the ground state's gap by 0.05 eV. Unless it is said below, a deep level stays put while those edges move, so its depth changes by that edge's shift.", "At a charge of +1, it has 1 O at 1.01 Å. At a charge of 0, with one unpaired electron and 65% of the atoms' spin on one Pd, it has 1 O at 1.00 Å. At a charge of −1, it has 1 O at 1.03 Å.", "By these energies the crystal can't form from O₂ at 1000 K and 1 bar (−1.10 eV for O), so the growth that needs the least of that gas is taken, whether or not it is the best. From H₂ gas at 1000 K and 1 bar, whatever else that would form, H⁺ costs −2.02 eV with the Fermi level at the valence-band top.", "At a charge of 0 the defect can capture a hole from the valence-band top, which frees 2.35 eV. The atoms then move, by 3.5 amu^½ Å in mass-weighted distance, and give 1.11 eV to phonons, so the emission peaks at 1.25 eV. Of that relaxation, 0.22 eV is the correction for the cell's size, mostly for the ions' polarisation beyond it. The motion and its forces are only those within the cell. By the forces that set off that motion, the phonons' mean energy is 43 meV, and so the Huang–Rhys factor is 26. That makes the band 0.52 eV wide at half its height in the cold, and 0.62 eV at 300 K. The two states' parabolas cross 0.35 eV up, which is the classical barrier to capture without light. Any error in HSE06's gap passes into these energies. Stiff modes rule the phonons' mean energy, so the Huang–Rhys factor is a lower bound. The hole is taken from its band's edge, though by this method it first traps itself in this crystal, by 0.40 eV, which would lower the zero-phonon line by as much. In our tests in GaN, this method's emission peaks were 0.15 to 0.9 eV too low.", "H is bonded at −1 as it is at +1, so it isn't a hydride there, and the two electrons are on the host.", "Steam and hydrogen's other gaseous compounds are counted only as solids at 0 K, so in a crystal that hydrogen reduces easily the true formation energy is higher. With the Fermi level less than 1.42 eV above the valence-band top its energy is below zero, so it would form until it had pushed the Fermi level back.", "By this method, the last electron at a charge of −1 is bound hardly more deeply, if at all, than one that traps itself in the perfect crystal, which gains 0.79 eV with its self-interaction avoided. So it may belong or pass to the host, and that charge may not be stable. Only its likeliest places were calculated, so a lower one may have been missed. Only the nearest neighbours are listed, so longer bonds may be left out. In such a compound of Pd, HSE06's gap may be too wide as well as too narrow, and the levels' depths err with it. The edges' error also passes into the formation energies of charged states, and of those with a shallow or localised carrier."], "on_the_method": {"known_error": "This sort of defect wasn't checked systematically, but donors' levels deeper than 0.1 eV were 0.4 eV from measured ones on average, and anion vacancies' 0.6 eV; formation energies were 0.5 eV off for Schottky and Frenkel pairs, nearly all in halides, and a like calculation of neutral oxygen vacancies was 0.8 eV off."}}, "run_times": {"this_property": ["Our DFT code, r²SCAN single point (9 atoms, 81 k-points): 6 s on 4 vCPUs (AMD EPYC).", "Our DFT code, HSE06 single point with band energies (9 atoms, 81 k-points, bands at 7 k-points): 1.8 min on 16 vCPUs (AMD EPYC).", "Our DFT code, r²SCAN single point with band energies (9 atoms, 6×6×6 k-mesh, bands at 4 k-points): 10 s on 4 vCPUs (AMD EPYC).", "Our DFT code, r²SCAN DFPT Γ-point phonons, permittivity and Born charges with their ground state (9 atoms, 5×5×5 k-mesh, further k-points of its own for the field's response): 99 s on 4 vCPUs (Intel Xeon Platinum 8259CL).", "pydefect, finite-size charge corrections, 13 runs: 2 to 3 s each on 4 vCPUs, summing to 30 s.", "Its runs, timed or not, include those on the perfect crystal, and any on an element, but not those behind its hull of competing phases."]}}